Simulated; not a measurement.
{"formula": "Cu13CrGe3S16", "space_group": "P-43n", "property": "Bader charges", "method": {"name": "r²SCAN, with Bader's analysis of the density", "program": "our DFT code", "known_error": "In our tests on over 100 crystals, our DFT code's and VASP's mean charges of an element differed by 0.01 e in the median, and by about 0.3 e at most, in perchlorates, where our DFT code's match a calculation with all the electrons."}, "notes": ["A Bader charge is not an oxidation state: in a salt it's usually smaller, and in an alloy it also counts how the atoms share the space.", "Our own script averages the atoms' charges, and gives any maximum of the density on a bond between two like atoms of a non-metal or metalloid to those atoms.", "Electrons between the atoms, as in an electride, count as an atom's unless the density has a maximum there.", "The remaining notes are on the crystal's structure and ground state.", "r²SCAN can give a metal moments that are too large, or that the real one lacks, and can choose the wrong order."], "caution": "The crystal's structure or ground state is in some doubt; see the notes after the results.", "values": {"mean_charges_e": {"Cu": 0.58, "Cr": 1.2, "Ge": 1.35, "S": -0.8}, "mean_basin_volumes_Å3": {"Cu": 13.2, "Cr": 9.6, "Ge": 13.1, "S": 22.4}}, "structure": {"cell": {"a": 10.505}, "sites": [["Cu", "6c", 0.25, 0.5, 0], ["Cu", "8e", 0.251, 0.251, 0.251], ["Cu", "12f", 0.2557, 0, 0], ["Cr", "2a", 0, 0, 0], ["Ge", "6d", 0.25, 0, 0.5], ["S", "8e", 0.3795, 0.3795, 0.3795], ["S", "24i", 0.1226, 0.3734, 0.6287]], "relaxed_in": "r²SCAN", "starting_structure": "a measured one from the Crystallography Open Database"}, "ground_state": {"method": "r²SCAN", "program": "our DFT code", "energy_above_hull_meV_per_atom": 1, "magnetic_order": "ferromagnetic", "kind_of_order_is_decided_in_this_method": false}, "notes_on_the_results": {"notes": ["The remaining notes are on the crystal's structure and ground state.", "The magnetic order is undecided, since the lowest states are too close to rank with confidence."]}, "run_times": {"this_property": ["Our DFT code, r²SCAN single point with Bader charges (66 atoms, 5×5×5 k-mesh, spin-polarised): 14 min on 16 vCPUs (AMD EPYC)."]}}